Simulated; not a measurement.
{"defect": "N in place of Si", "passivant": "H", "place": "4.0 Å into the 4H-SiC from interface 1, the Si face, (0001), of 4H-SiC under SiO₂", "stack": "SiO₂ on the polar faces of 4H-SiC", "series": ["H beside an impurity on one Si site of 4H-SiC (at Si146) in a stack of SiO₂ on the polar faces of 4H-SiC, by the impurity"], "model": "The clean cell has 282 atoms and is 11.1 × 11.1 Å in the plane. It repeats 15 Å of 4H-SiC and 11 Å of amorphous SiO₂, with no vacuum. In the plane the 4H-SiC has r²SCAN's lattice constant (a = 3.078 Å). The film is one small, fully bonded network of about 2.2 g/cm³, which stands in for the glass. Interface 1 has 11 Si–O bonds to the film, with one C adatom on three Si. Interface 2 has eight C–Si and three C–O bonds to the film. The cell is one of 48 networks that were annealed by switching bonds under a model of springs, with eight H atoms on chosen sorts of site. The learned potential PET-MAD relaxed the lowest, and r²SCAN chose among eight for a low energy, a clean gap, a small field in the channel and a usual density. The cell was aged until 47 anneals and pushes with PET-MAD proposed nothing that r²SCAN put 0.01 eV lower. r²SCAN then relaxed its atoms and its period. A real interface has many local structures, and this is only one.", "method": "Plane-wave PAW DFT in our DFT code, with waves that fade out about a cutoff of 510 eV and end at 561, the one k-point (¼, ¼, ¼) and 0.01 eV of Gaussian smearing. The meta-GGA r²SCAN and the screened hybrid HSE06 each relaxed all the atoms, at a fixed lattice. The learned potential PET-MAD, which knows no charge, relaxed 48 starts of the bare defect and 78 with the passivant, and proposed their forms. Rough neutral single points, and then the relaxed states' orbitals, suggested which charges could be stable with the Fermi level between about -0.2 and 3.4 eV on HSE06's scale below. No charge past ±4 was tried, nor past ±2 in a cell that differs from the clean one only by an O atom or an added H. r²SCAN relaxed the likeliest forms, and any that were built by rule, with the charge +3, +2, +1, 0, −1, −2 or −3 when bare and +4, +3, +2, +1, 0, −1 or −2 with the passivant. In each charge that the bare defect or the passivated one held, it also relaxed any new form among the lowest two that another learned potential found from those forms and 32 or more distortions. For the bare and the passivated defect that search had two rounds, whose starts and forms are counted together, repeats included. The second had more and other distortions, and handed up to twice as many forms to r²SCAN. Since the first binding energies suggested that the two cells had settled differently, each was then also started from the other's stable states, with the passivant taken out or put in as ions. HSE06 relaxed the lowest of them, and further starts. Each charge's lowest state was then solved again with a free spin and a search for lower electronic states. A charge counts only if it stays at the defect, and its periodic images are removed by this study's own solution of Komsa and Pasquarello's model for layered dielectrics. The single points are only of the charges that HSE06 holds. So small a cell can't show a shallow level. A layer's band edges are calculated apart, in the same functional on a k-mesh, and lined up by the potential at its inner atoms. They are the bulk material's, and lack a thin layer's confinement, though a monolayer's are those of the lone sheet. A crystal's have r²SCAN's shift from spin–orbit coupling, which nothing else has, and a glass's lie in the tails of its bands. No energy has vibrations or temperature.", "known_errors": "Against 10 measured activation energies of H₂'s reaction with dangling bonds and of the H's loss, with zero-point terms, HSE06 was 0.35 eV off on average (16% of their size). That missed our marks, but beat predicting no change between like cases. The others' mean misses were: HISS 0.36 eV (17%), r²SCAN 0.39 eV (18%). At the Si and Ge of a channel, its barriers counted from H₂ in the gas were on average 0.33 eV too low (21%), and its energies to free an H atom 0.48 eV too high (18%). Some of the measured barriers count from H₂ dissolved in the oxide, which could move that first error by 0.1 eV (6%) either way. Those are all in Si, SiGe, SiC or SiO₂, and no other material's, passivant's or step's energy was checked. r²SCAN's anharmonic X–H stretches were on average 2.6% from 12 measured ones, some of them on free surfaces. That failed our check, as it did no better between like cases than predicting no change. Against 10 measured levels of dangling bonds at Si and SiC under SiO₂, HSE06 was 0.58 eV off on average (28% of the gap). That failed our check, as it did no better between like cases than predicting no change. On Si its +1/0 levels were on average 0.31 eV too low (28%), and its 0/−1 levels 0.13 eV too high (12%). On SiC those of a C adatom over a second-layer C, which may not be the measured centre, were 2.01 eV too high (62%). On the hollow site, which was tried afterwards, its +1/0 level was 0.43 eV too low (13%), and its 0/−1 level 0.92 eV too high (28%). Against 46 measured levels of main-group defects in bulk crystals, placed in the middle of such stacks' channels, HSE06 gave a value for 43, and was 0.13 eV off on average (7% of the gap). That missed our marks, but beat predicting no change between like cases. Against 24 measured levels of transition metals placed likewise, HSE06 was 0.18 eV off on average (13% of the gap). That passed our check. Against 9 measured levels in insulators, which are less surely assigned, HSE06 gave a value for 7, and was 0.54 eV off on average (8% of the insulator's calculated gap), mostly too low. That missed our marks, but beat predicting no change between like cases. Against 36 measured valence offsets at insulators, HSE06 was 0.73 eV off on average (36% of their size), mostly too low. That missed our marks, but beat predicting no change between like cases. HSE06's isotropic hyperfine couplings were a median of 22% from 9 measured ones. That missed our marks, but beat predicting no change between like cases. This stack's HSE06 barrier for holes from 4H-SiC into amorphous SiO₂, at its (0001) face, is 0.64 eV (23%) under the median of 4 laboratories' measurements, which span 1.1 eV. This stack's HSE06 barrier for electrons from the valence edge of 4H-SiC into amorphous SiO₂, at its (0001) face, is 0.72 eV (12%) under one laboratory's measurement. A 4×4 k-mesh moved r²SCAN's formation energies of seven defects by up to 0.03 eV (about 1%) in a stack on Si that is 12 Å wide, and a Si vacancy's by 0.18 eV (about 5%) in one of 11 Å. The search for forms had one round unless the method says two, and it can miss a lower one, above all in a glass. After one round, a harder search put some charge over 0.1 eV lower in r²SCAN in 18 of 70 random defects, by 0.55 eV on average (19% of those formation energies) and up to 1.3. After two, a third round did so in 8 of 50 others, by 0.47 eV on average (23% of those formation energies) and up to 1.0. A state with fewer than two unpaired electrons had our DFT code's light search for lower electronic states, and its standard one lowered none of 180 such states. In 139 defects, VASP's r²SCAN levels on the same structures differed by 0.02 eV on average (0.8% of the first layer's HSE06 gap). In 73 cases drawn at random, a wider search from another seed found a passivated form over 0.1 eV lower in r²SCAN for 21, by up to 3.44 eV (74% of its binding energy). In 69 cases, VASP's r²SCAN binding energy on the same structures differed by 0.03 eV on average (0.5%).", "notes": ["In HSE06's charge 0 the passivant isn't bonded to N283, as it is in the rest. A level between the two sorts moves the passivant, which may have a barrier.", "The lone interstitial: In HSE06's charge +1 it brings the new bonds Si87–H283 and C102–H283. In HSE06's charge −1 it brings the new bonds Si76–H283, Si81–H283, Si87–H283 and Si116–H283.", "Bare: In HSE06 these atoms have left their sites in the clean stack, by up to 2.7 Å: in charge +1, 0 and −1, N283 and C130. The energies and levels of such a charge include that rearrangement.", "With the passivant: In HSE06 these atoms have left their sites in the clean stack, by up to 2.5 Å: in charge +2, +1 and 0, N283 and C128. The energies and levels of such a charge include that rearrangement."], "conventions": "Edges, levels and orbitals count from each functional's own valence edge of 4H-SiC, where that layer comes nearest to the bare defect, though a lone interstitial inside that layer counts from the edge at its own place. A built-in field makes that edge vary with depth, which moves any energy that changes the charge. A binding energy is what it takes to remove the passivant, and a reaction energy is negative where passivation gives energy off. An energy at an edge or at mid-gap has the Fermi level there in 4H-SiC, and each defect in its lowest held charge. Atoms keep their numbers in the clean stack, added ones follow those, and z runs across the layers. Each near atom is at its periodic image nearest the defect, so a bond may cross the cell's edge. An IAO charge is an atom's charge in our DFT code's intrinsic atomic orbitals.", "band_edges_eV": {"HSE06": {"4H-SiC": {"valence": 0.0, "conduction": 3.13}, "amorphous SiO₂": {"valence": -2.12, "conduction": 5.35}}, "HISS": {"4H-SiC": {"valence": 0.0, "conduction": 3.67}, "amorphous SiO₂": {"valence": -2.5, "conduction": 6.05}}, "TASK": {"4H-SiC": {"valence": 0.0, "conduction": 2.96}, "amorphous SiO₂": {"valence": -1.95, "conduction": 6.54}}, "r²SCAN": {"4H-SiC": {"valence": 0.0, "conduction": 2.6}, "amorphous SiO₂": {"valence": -1.71, "conduction": 4.65}}, "G₀W₀ from HSE06, in the bulk crystal, on HSE06's scale, with no like correction to the defect's levels": {"known_error": "G₀W₀'s edges aren't shown to be better than the hybrids'. It has no vertex terms or vibrations, its gap of Si is 1.41 eV, or 26% over the 1.12 measured at room temperature, and a start from r²SCAN made seven crystals' gaps 6 to 15% narrower.", "4H-SiC": {"valence": -0.68, "conduction": 3.01}}}, "binding_energy_eV": {"against a free H atom": {"with both in charge +1": {"HSE06": 1.96, "HISS": 2.04, "r²SCAN": 1.97}, "with both in charge 0": {"HSE06": 2.97, "HISS": 3.01, "r²SCAN": 2.94}, "at the valence edge": {"HSE06": 2.72, "HISS": 2.96, "r²SCAN": 2.36}, "at mid-gap": {"HSE06": 2.9, "HISS": 3.01, "r²SCAN": 2.94}, "at the conduction edge": {"HSE06": 2.66, "HISS": 2.64, "r²SCAN": 2.83}}, "against interstitial H, as found at one place 7.0 Å into the 4H-SiC": {"at the valence edge, where HSE06 gives that the charge +1": {"HSE06": 1.04, "r²SCAN": 1.01}, "at mid-gap, where HSE06 gives that the charge +1": {"HSE06": 2.79, "r²SCAN": 2.9}, "at the conduction edge, where HSE06 gives that the charge −1": {"HSE06": 1.44, "r²SCAN": 1.67}}}, "reaction_energy_at_mid-gap_eV": {"exchanging atoms with H₂ molecules": {"HSE06": -0.63, "HISS": -0.75, "r²SCAN": -0.61}}, "effect on the gap of 4H-SiC": {"bare, it has a deep level in the gap; with the passivant, it has a deep level in the gap": ["HSE06", "HISS", "TASK", "r²SCAN"]}, "lowest_held_charges_as_the_Fermi_level_rises_through_that_gap": {"bare": {"HSE06": ["+1", "0", "−1"], "HISS": ["+1", "0", "−1"], "TASK": ["+1", "0", "−1"], "r²SCAN": ["+1", "0", "−1"]}, "passivated": {"HSE06": ["+2", "0"], "HISS": ["+2", "0"], "TASK": ["+2", "0"], "r²SCAN": ["+2", "0"]}}, "charge_transition_levels_eV": {"bare": {"+1/0": {"HSE06": 1.64, "HISS": 1.84, "TASK": 1.39, "r²SCAN": 1.25}, "0/−1": {"HSE06": 2.83, "HISS": 3.3, "TASK": 2.53, "r²SCAN": 2.49}}, "passivated": {"+2/+1, which are never the lowest together in HSE06": {"HSE06": 0.76, "HISS": 0.91, "TASK": 0.49, "r²SCAN": 0.38}, "+2/0": {"HSE06": 0.69, "HISS": 0.89, "TASK": 0.39, "r²SCAN": 0.33}, "+1/0, which are never the lowest together in HSE06": {"HSE06": 0.63, "HISS": 0.87, "TASK": 0.3, "r²SCAN": 0.28}}}, "agreement_of_the_functionals": {"spread_of_the_binding_energy_at_mid-gap": "0.11 eV, or 4% of HSE06's binding energy", "all_give_the_reaction_with_the_elements_one_sign": true}, "bare_at_mid-gap_in_HSE06": [{"charge": "+1", "net_spin_moment_mu_B": 0, "atoms": [{"atom": "N283", "bonds_angstrom": {"Si148": 1.771, "Si115": 1.771, "Si143": 1.772}, "bond_angles_degrees": [114.4, 114.9, 115.1], "iao_charge": -1.04}, {"atom": "Si115", "bonds_angstrom": {"N283": 1.771, "C103": 1.871, "C98": 1.872, "C101": 1.886}, "bond_angles_degrees": [107.0, 107.4, 107.9, 108.2, 111.3, 115.0], "iao_charge": 1.17, "iao_charge_in_the_clean_stack": 1.05}, {"atom": "C130", "bonds_angstrom": {"C132": 1.514, "C128": 1.522, "C161": 1.549}, "bond_angles_degrees": [118.6, 119.4, 119.9], "iao_charge": 0.21, "iao_charge_in_the_clean_stack": -1.06}, {"atom": "Si143", "bonds_angstrom": {"N283": 1.772, "C129": 1.859, "C158": 1.866, "C127": 1.88}, "bond_angles_degrees": [105.6, 106.1, 109.3, 111.5, 111.6, 112.8], "iao_charge": 1.18, "iao_charge_in_the_clean_stack": 1.07}, {"atom": "Si148", "bonds_angstrom": {"N283": 1.771, "C134": 1.867, "C163": 1.882, "C135": 1.883}, "bond_angles_degrees": [105.3, 106.0, 109.0, 111.8, 112.0, 112.8], "iao_charge": 1.18, "iao_charge_in_the_clean_stack": 1.07}], "new_bonds_angstrom": {"Si115–N283": 1.77, "C128–C130": 1.52, "C130–C132": 1.51, "C130–C161": 1.55, "Si143–N283": 1.77, "Si148–N283": 1.77}, "broken_bonds_angstrom": {"Si115–C130": 3.57, "C130–Si143": 3.54, "C130–Si148": 3.52}, "largest_move_of_a_host_atom_angstrom": {"within 5 Å": 2.39, "beyond": 0.19}, "localised_orbitals": [{"eV": 1.96, "spin": "both", "filling": 0.0, "share_on_the_near_atoms": 0.61, "largest_shares": {"C130": 0.36, "C132": 0.06, "C128": 0.06}}], "included_correction_for_periodic_images_eV": 0.07}], "passivated_in_HSE06": [{"charge": "+2", "net_spin_moment_mu_B": 0, "atoms": [{"atom": "N283", "bonds_angstrom": {"H284": 1.019, "Si141": 1.866, "Si140": 1.87, "Si113": 1.884}, "bond_angles_degrees": [102.0, 103.7, 103.7, 114.1, 115.2, 115.8], "iao_charge": -0.85}, {"atom": "H284", "bonds_angstrom": {"N283": 1.019}, "iao_charge": 0.29}, {"atom": "Si113", "bonds_angstrom": {"C96": 1.844, "C95": 1.844, "C101": 1.869, "N283": 1.884}, "bond_angles_degrees": [104.2, 104.5, 110.3, 111.3, 111.8, 114.4], "iao_charge": 1.16, "iao_charge_in_the_clean_stack": 1.05}, {"atom": "C128", "bonds_angstrom": {"C132": 1.508, "C130": 1.518, "C161": 1.55}, "bond_angles_degrees": [119.3, 120.0, 120.3], "iao_charge": 0.13, "iao_charge_in_the_clean_stack": -1.06}, {"atom": "Si140", "bonds_angstrom": {"C123": 1.853, "C127": 1.863, "N283": 1.87, "C155": 1.879}, "bond_angles_degrees": [101.6, 108.6, 109.3, 109.7, 113.0, 114.4], "iao_charge": 1.15, "iao_charge_in_the_clean_stack": 1.05}, {"atom": "Si141", "bonds_angstrom": {"C124": 1.839, "C156": 1.847, "C131": 1.857, "N283": 1.866}, "bond_angles_degrees": [101.9, 108.3, 109.2, 110.4, 112.5, 114.3], "iao_charge": 1.16, "iao_charge_in_the_clean_stack": 1.06}], "new_bonds_angstrom": {"Si113–N283": 1.88, "C128–C130": 1.52, "C128–C132": 1.51, "C128–C161": 1.55, "Si140–N283": 1.87, "Si141–N283": 1.87, "N283–H284": 1.02}, "broken_bonds_angstrom": {"Si113–C128": 3.71, "C128–Si140": 3.66, "C128–Si141": 3.66}, "largest_move_of_a_host_atom_angstrom": {"within 5 Å": 2.46, "beyond": 0.17}, "localised_orbitals": [{"eV": 1.08, "spin": "both", "filling": 0.0, "share_on_the_near_atoms": 0.62, "largest_shares": {"C128": 0.29, "C132": 0.07, "C130": 0.07, "C161": 0.05}}], "included_correction_for_periodic_images_eV": 0.32}, {"charge": "+1", "net_spin_moment_mu_B": 1, "atoms": [{"atom": "N283", "bonds_angstrom": {"H284": 1.053, "Si141": 1.862, "Si140": 1.866, "Si113": 1.869}, "bond_angles_degrees": [103.2, 103.4, 104.1, 113.7, 115.0, 115.3], "iao_charge": -0.86}, {"atom": "H284", "bonds_angstrom": {"N283": 1.053}, "iao_charge": 0.29}, {"atom": "C128", "bonds_angstrom": {"C132": 1.573, "C130": 1.58, "C161": 1.596}, "bond_angles_degrees": [118.4, 119.7, 120.3], "iao_charge": -0.06, "iao_charge_in_the_clean_stack": -1.06}, {"atom": "Si113", "bonds_angstrom": {"C96": 1.851, "C95": 1.852, "C101": 1.868, "N283": 1.869}, "bond_angles_degrees": [104.9, 105.3, 110.1, 110.9, 112.1, 113.3], "iao_charge": 1.15, "iao_charge_in_the_clean_stack": 1.05}, {"atom": "Si140", "bonds_angstrom": {"C123": 1.855, "C127": 1.862, "N283": 1.866, "C155": 1.878}, "bond_angles_degrees": [102.3, 108.7, 109.5, 110.0, 112.5, 113.7], "iao_charge": 1.15, "iao_charge_in_the_clean_stack": 1.05}, {"atom": "Si141", "bonds_angstrom": {"C124": 1.842, "C156": 1.848, "C131": 1.858, "N283": 1.862}, "bond_angles_degrees": [102.7, 108.4, 109.2, 110.6, 112.1, 113.7], "iao_charge": 1.16, "iao_charge_in_the_clean_stack": 1.06}], "new_bonds_angstrom": {"Si113–N283": 1.87, "C128–C130": 1.58, "C128–C132": 1.57, "C128–C161": 1.6, "Si140–N283": 1.87, "Si141–N283": 1.86, "N283–H284": 1.05}, "broken_bonds_angstrom": {"Si113–C128": 3.67, "C128–Si140": 3.62, "C128–Si141": 3.62}, "largest_move_of_a_host_atom_angstrom": {"within 5 Å": 2.43, "beyond": 0.14}, "hirshfeld_spins": {"C128": 0.43}, "hyperfine_couplings_MHz": [{"atom": "C128", "isotope": "C-13", "isotropic": 102.0, "principal_values": [41.3, 41.4, 223.2]}, {"atom": "Si177", "isotope": "Si-29", "isotropic": -85.6, "principal_values": [-95.5, -80.9, -80.4]}, {"atom": "Si149", "isotope": "Si-29", "isotropic": -68.8, "principal_values": [-78.2, -64.8, -63.5]}, {"atom": "H284", "isotope": "H-1", "isotropic": -14.1, "principal_values": [-40.6, -40.5, 38.8]}], "localised_orbitals": [{"eV": 0.4, "spin": "up", "filling": 1.0, "share_on_the_near_atoms": 0.65, "largest_shares": {"C128": 0.28, "C132": 0.08, "C130": 0.07, "C161": 0.06}}, {"eV": 2.3, "spin": "down", "filling": 0.0, "share_on_the_near_atoms": 0.63, "largest_shares": {"C128": 0.31, "H284": 0.08, "C132": 0.05, "C130": 0.05}}], "included_correction_for_periodic_images_eV": 0.08}, {"charge": "0", "net_spin_moment_mu_B": 0, "atoms": [{"atom": "N283", "bonds_angstrom": {"Si113": 1.754, "Si141": 1.77, "Si140": 1.772}, "bond_angles_degrees": [117.3, 118.0, 118.9], "iao_charge": -1.05}, {"atom": "H284", "bonds_angstrom": {"C128": 1.068}, "iao_charge": 0.19}, {"atom": "Si113", "bonds_angstrom": {"N283": 1.754, "C96": 1.868, "C95": 1.869, "C101": 1.897}, "bond_angles_degrees": [104.4, 104.7, 107.9, 108.7, 112.5, 118.7], "iao_charge": 1.16, "iao_charge_in_the_clean_stack": 1.05}, {"atom": "C128", "bonds_angstrom": {"H284": 1.068, "C132": 1.632, "C130": 1.64, "C161": 1.661}, "bond_angles_degrees": [100.0, 100.8, 101.2, 115.4, 117.1, 117.5], "iao_charge": -0.15, "iao_charge_in_the_clean_stack": -1.06}, {"atom": "Si140", "bonds_angstrom": {"N283": 1.772, "C123": 1.868, "C127": 1.881, "C155": 1.902}, "bond_angles_degrees": [99.6, 106.1, 111.3, 112.2, 113.7, 114.0], "iao_charge": 1.16, "iao_charge_in_the_clean_stack": 1.05}, {"atom": "Si141", "bonds_angstrom": {"N283": 1.77, "C124": 1.855, "C156": 1.869, "C131": 1.879}, "bond_angles_degrees": [100.0, 105.9, 110.8, 112.3, 113.4, 114.7], "iao_charge": 1.17, "iao_charge_in_the_clean_stack": 1.06}], "new_bonds_angstrom": {"Si113–N283": 1.75, "C128–C130": 1.64, "C128–C132": 1.63, "C128–C161": 1.66, "C128–H284": 1.07, "Si140–N283": 1.77, "Si141–N283": 1.77}, "broken_bonds_angstrom": {"Si113–C128": 3.52, "C128–Si140": 3.46, "C128–Si141": 3.47}, "largest_move_of_a_host_atom_angstrom": {"within 5 Å": 2.29, "beyond": 0.12}, "included_correction_for_periodic_images_eV": 0.0, "near_atoms_angstrom": {"N283": [-0.75, -0.22, -0.34], "H284": [0.75, 0.22, 0.34], "C128": [1.73, 0.51, 0.65], "Si141": [-1.68, 1.1, 0.39], "Si140": [-0.83, -1.82, 0.43], "Si113": [-0.43, -0.12, -2.06], "C130": [2.63, -0.67, -0.06], "C132": [1.85, 1.99, -0.02], "C161": [1.54, 0.44, 2.3], "C101": [1.3, 0.39, -2.64], "C156": [-1.59, 1.12, 2.26], "C155": [-0.7, -1.76, 2.32], "C131": [-1.17, 2.82, -0.17], "C127": [0.51, -3.01, -0.15], "Si173": [1.09, -1.31, 2.88], "Si174": [0.11, 1.55, 2.98], "C96": [-1.65, 1.14, -2.7], "C95": [-0.79, -1.84, -2.7], "Si147": [0.53, 3.28, 0.53], "C124": [-3.38, 0.64, -0.18], "C123": [-2.52, -2.36, -0.15]}}], "hydrogen's_vibrations_in_r²SCAN": {"charge": "0", "stretches_with_only_that_bond's_atoms_moving_per_cm": [{"bond": "C128–H284", "length_angstrom": 1.067, "with_H": {"harmonic": 3196, "anharmonic_fundamental": 3011}, "with_D": {"harmonic": 2346, "anharmonic_fundamental": 2248}}], "harmonic_modes_of_its_H_with_all_other_atoms_held_per_cm": [1268, 1290, 3091], "their_zero_point_energy_eV": {"H": 0.35, "D": 0.248}}, "higher_forms_with_the_passivant": {"charge +2": {"HSE06": [{"eV_higher": 0.4, "net_spin_moment_mu_B": 0, "new_bonds_angstrom": {"Si113–C130": 2.03, "Si115–N283": 1.79, "C128–C130": 1.34, "C128–C132": 1.34, "C130–Si140": 2.07, "C130–Si141": 2.02, "Si143–N283": 1.78, "Si148–N283": 1.78, "C161–H284": 1.09}, "broken_bonds_angstrom": {"Si113–C128": 2.62, "Si115–C130": 3.59, "C128–Si140": 3.18, "C128–Si141": 2.62, "C130–Si143": 3.67, "C130–Si148": 4.61}}], "r²SCAN": [{"eV_higher": 0.17, "net_spin_moment_mu_B": 0, "new_bonds_angstrom": {"Si113–C130": 2.03, "Si115–N283": 1.79, "C128–C130": 1.34, "C128–C132": 1.34, "C130–Si140": 2.07, "C130–Si141": 2.02, "Si143–N283": 1.78, "Si148–N283": 1.78, "C161–H284": 1.1}, "broken_bonds_angstrom": {"Si113–C128": 2.64, "Si115–C130": 3.59, "C128–Si140": 3.18, "C128–Si141": 2.64, "C130–Si143": 3.67, "C130–Si148": 4.61}}, {"eV_higher": 0.29, "net_spin_moment_mu_B": 0, "new_bonds_angstrom": {"Si113–N283": 1.8, "C128–C130": 1.35, "C128–C132": 1.35, "Si140–N283": 1.79, "Si141–N283": 1.79, "C161–H284": 1.1}, "broken_bonds_angstrom": {"Si113–C128": 3.22, "C128–Si140": 3.72, "C128–Si141": 3.71}}, {"eV_higher": 0.95, "net_spin_moment_mu_B": 0, "new_bonds_angstrom": {"Si113–N283": 1.8, "C128–C130": 1.34, "C128–C161": 1.37, "C132–H284": 1.09, "Si140–N283": 1.78, "Si141–N283": 1.78}, "broken_bonds_angstrom": {"Si113–C128": 3.79, "C128–Si140": 3.2, "C128–Si141": 3.77}}, {"eV_higher": 1.29, "net_spin_moment_mu_B": 0, "new_bonds_angstrom": {"Si113–N283": 1.79, "C128–C130": 1.49, "C128–C132": 1.49, "C128–C161": 1.57, "C132–H284": 1.1, "Si140–N283": 1.78, "Si141–N283": 1.78, "Si147–H284": 1.72}, "broken_bonds_angstrom": {"Si113–C128": 3.55, "C128–Si140": 3.46, "C128–Si141": 3.6, "C132–Si147": 2.66}}, {"eV_higher": 3.01, "net_spin_moment_mu_B": 0, "new_bonds_angstrom": {"C128–N283": 1.5, "C130–N283": 1.49, "C132–N283": 1.51, "C161–H284": 1.09}}, {"eV_higher": 3.92, "net_spin_moment_mu_B": 0, "new_bonds_angstrom": {"C128–N283": 1.51, "C130–N283": 1.51, "C132–H284": 1.08, "C161–N283": 1.56}}, {"eV_higher": 4.77, "net_spin_moment_mu_B": 0, "new_bonds_angstrom": {"Si113–N283": 1.83, "C128–C130": 1.45, "C128–N283": 1.38, "Si141–N283": 1.87, "C161–H284": 1.1}, "broken_bonds_angstrom": {"Si113–C128": 2.56, "C128–Si141": 2.95, "C130–Si148": 2.48}}]}, "charge +1": {"r²SCAN": [{"eV_higher": 0.46, "net_spin_moment_mu_B": 1, "new_bonds_angstrom": {"Si113–C130": 1.94, "Si115–N283": 1.8, "C128–C130": 1.42, "C128–C132": 1.42, "C130–Si140": 2.02, "C130–Si141": 1.99, "Si143–N283": 1.79, "Si148–N283": 1.79, "C161–H284": 1.13}, "broken_bonds_angstrom": {"Si113–C128": 2.75, "Si115–C130": 3.55, "C128–Si140": 3.08, "C128–Si141": 2.65, "C130–Si143": 3.66, "C130–Si148": 4.61}}, {"eV_higher": 0.55, "net_spin_moment_mu_B": 1, "new_bonds_angstrom": {"Si113–N283": 1.8, "C128–C130": 1.42, "C128–C132": 1.42, "Si140–N283": 1.79, "Si141–N283": 1.79, "C161–H284": 1.13}, "broken_bonds_angstrom": {"Si113–C128": 3.23, "C128–Si140": 3.6, "C128–Si141": 3.59}}, {"eV_higher": 0.62, "net_spin_moment_mu_B": 1, "new_bonds_angstrom": {"Si113–N283": 1.81, "C128–C130": 1.47, "C128–C132": 1.47, "C128–H284": 1.12, "Si140–N283": 1.8, "Si141–N283": 1.8}, "broken_bonds_angstrom": {"Si113–C128": 3.23, "C128–Si140": 3.49, "C128–Si141": 3.49}}, {"eV_higher": 2.28, "net_spin_moment_mu_B": 1, "new_bonds_angstrom": {"C128–N283": 1.53, "C130–N283": 1.53, "C132–N283": 1.54, "C161–H284": 1.1}}, {"eV_higher": 3.15, "net_spin_moment_mu_B": 1, "new_bonds_angstrom": {"C128–N283": 1.55, "C130–N283": 1.55, "C132–H284": 1.08, "C161–N283": 1.59}}]}, "charge 0": {"r²SCAN": [{"eV_higher": 1.52, "net_spin_moment_mu_B": 2, "new_bonds_angstrom": {"Si113–C130": 1.91, "Si115–N283": 1.78, "C128–C130": 1.48, "C128–C132": 1.48, "C130–Si140": 1.96, "C130–Si141": 1.9, "Si143–N283": 1.77, "Si148–N283": 1.77, "C161–H284": 1.17}, "broken_bonds_angstrom": {"Si113–C128": 2.77, "Si115–C130": 3.61, "C128–Si140": 3.04, "C128–Si141": 2.63, "C130–Si143": 3.7, "C130–Si148": 4.68}}, {"eV_higher": 2.5, "net_spin_moment_mu_B": 0, "new_bonds_angstrom": {"C128–N283": 1.57, "C130–N283": 1.57, "C132–N283": 1.58, "C161–H284": 1.13}}, {"eV_higher": 3.13, "net_spin_moment_mu_B": 0, "new_bonds_angstrom": {"C128–H284": 1.1, "C130–N283": 1.59, "C132–N283": 1.59, "C161–N283": 1.6}}, {"eV_higher": 3.33, "net_spin_moment_mu_B": 0, "new_bonds_angstrom": {"C128–N283": 1.59, "C130–N283": 1.58, "C132–H284": 1.1, "C161–N283": 1.62}}]}}, "charges_tried_and_not_held_with_the_passivant": {"r²SCAN": {"+4": "a hole lay in the stack's own filled states, wholly or in part", "+3": "a hole lay in the stack's own filled states, wholly or in part"}}, "run_times": ["r²SCAN relaxation in our DFT code, 19 runs (282 to 283 atoms): 48 to 201 s each on 16 vCPUs (AMD EPYC).", "search of the defect's forms with the learned potential PET-MAD, 6 runs (282 to 283 atoms): 469 to 900 s each on 16 vCPUs (AMD EPYC, Intel Xeon).", "r²SCAN single point with a search for lower states in our DFT code, 4 runs (282 to 283 atoms): 88 to 113 s each on 16 vCPUs (AMD EPYC).", "r²SCAN rough single points on the proposed forms in our DFT code, 22 runs (282 to 283 atoms): 31 to 152 s each on 16 vCPUs (AMD EPYC, AMD EPYC 9755, Intel Xeon 6975P-C).", "r²SCAN relaxation in our DFT code, 112 runs (282 to 283 atoms): 10 to 36 s each on one H100.", "relaxations with a learned potential, and not DFT, 24 runs (282 to 283 atoms): 7 to 24 s each on one shared H100.", "r²SCAN single point with a search for lower states in our DFT code, 8 runs (282 to 283 atoms): 11 to 18 s each on one H100.", "HSE06 relaxation in our DFT code, 6 runs (282 to 283 atoms): 197 to 437 s each on 16 vCPUs (AMD EPYC).", "HSE06 single point with a search for lower states in our DFT code, 4 runs (282 to 283 atoms): 28 to 41 s each on one H200.", "HSE06 relaxation in our DFT code, 10 runs (282 to 283 atoms): 14 to 26 s each on one H100.", "HSE06 single point with a search for lower states in our DFT code, 6 runs (282 to 283 atoms): 31 to 41 s each on one H100.", "HISS single point with a search for lower states in our DFT code, 6 runs (282 to 283 atoms): 45 to 77 s each on one H100.", "HISS single point with a search for lower states in our DFT code (282 atoms): 53 s on one H200.", "TASK single point with a search for lower states in our DFT code, 6 runs (282 to 283 atoms): 11 to 18 s each on one H100.", "TASK single point with a search for lower states in our DFT code (282 atoms): 84 s on 16 vCPUs (AMD EPYC).", "r²SCAN displacements of hydrogen in our DFT code (283 atoms): 591 s on 16 vCPUs (Intel Xeon 6975P-C)."]}